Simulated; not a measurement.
{"formula": "LiUCl5", "space_group": "C2/c", "property": "orbital make-up of the electronic states", "method": {"name": "r²SCAN+U (U = 1 eV on uranium), with Löwdin's projections of the states", "program": "dft", "known_error": "We haven't tested it with a U on an f shell, and without a U another choice of orbitals often changes a share by 10 to 60% of itself, and typically moves a centre by 0.1 eV, or by 0.3 for an early metal's d and 0.7 for a metal's p."}, "notes": ["The DFT code projects the states on free atoms' orbitals, made orthogonal by Löwdin's method, and our own script averages over energy, so counts and shares are approximate.", "A shell's centre is the mean energy of the middle 80% of its filled states, over all its element's atoms, and its marks are the means around their 10% and 90% points. Its count includes its share of the bonds, so a formally empty shell has one too.", "Energies are from the valence-band top, and states are counted down to −12 eV, or −17 for U 6d and Cl 3p. A shell may have gaps between its marks, so its centre is a mean and needn't be a level. Weight in a distant band can pull a mark far out, and the centre too.", "The U lowers the filled states of the shell that it acts on and raises the empty ones, so these figures depend on its size.", "In reality the 5f states of U are much changed by spin–orbit coupling and by correlation, which are left out, so their figures are only a rough guide.", "The shares of the highest filled and the lowest empty state are means over any states that are degenerate with them. Those within 0.3 eV can differ, since a flatter band nearby can outweigh that state.", "The rest of the states lies in shells that aren't named, such as most elements' outer s, or in no orbital, as between the atoms. Most metals' empty p shells aren't projected on, so their neighbours' counts and shares take in part of that weight.", "The d shell of U is wide enough to take in part of the neighbours' states, so its weight in the filled states can be too high.", "The remaining notes are on the crystal's structure and ground state.", "The ground state's moments on uranium are the spins alone, without the orbital moments that spin–orbit coupling brings. The real moments on uranium, and their order, may be quite different, or they may vanish.", "In our tests on UO₂, CeO₂ and CeF₃, the gap in r²SCAN+U was about 1 to 3 eV too narrow (against the measured gaps in Chen and Kaltsoyannis, J. Phys. Chem. C 126, 11426, 2022; Lukens et al., Chemical Science, 2023; and Itoh et al., Journal of Luminescence, 2009).", "With spin–orbit coupling a gap in r²SCAN+U is usually too narrow, so it needn't be nearer the real one than the gap without.", "r²SCAN+U can choose the wrong magnetic order, or give one to a crystal that really has none."], "caution": "The crystal's structure or ground state is in some doubt; see the notes after the results.", "structure": {"cell": {"a": 10.385, "b": 9.534, "c": 10.077, "beta": 118.48}, "sites": [["Li", "4e", 0, 0.1429, 0.25], ["U", "4c", 0.25, 0.25, 0], ["Cl", "4e", 0, 0.6675, 0.25], ["Cl", "8f", 0.1244, 0.2995, 0.1647], ["Cl", "8f", 0.1619, -0.0091, 0.9628]], "relaxed_in": "r²SCAN+U (U = 1 eV on uranium)", "starting_structure": "a calculated one from the Alexandria database"}, "values": {"filled_shells": {"U 6d": {"electrons_per_atom": 2.1, "centre_eV": null, "lower_mark_eV": null, "upper_mark_eV": -2.3}, "U 5f": {"electrons_per_atom": 2.7, "centre_eV": -0.82, "lower_mark_eV": -2.4, "upper_mark_eV": -0.1}, "Cl 3p": {"electrons_per_atom": 5.4, "centre_eV": -2.33, "lower_mark_eV": -3.5, "upper_mark_eV": -1.5}}, "shares_within_0.3_eV_of_the_valence_band_top_percent": {"U 5f": 84, "Cl 3p": 15, "the rest": 1}, "shares_within_0.3_eV_of_the_conduction_band_bottom_percent": {"U 5f": 92, "Cl 3p": 7, "the rest": 1}, "shares_of_the_highest_filled_state_percent": {"U 5f": 78, "Cl 3p": 21, "the rest": 1}, "shares_of_the_lowest_empty_state_percent": {"U 5f": 92, "Cl 3p": 7, "the rest": 1}, "other_spins_edge_below_the_valence_band_top_eV": 1.3, "other_spins_edge_above_the_conduction_band_bottom_eV": 0.99, "top_and_bottom_have_opposite_spins": false}, "ground_state": {"method": "r²SCAN+U", "program": "dft", "energy_above_hull_meV_per_atom": 34, "magnetic_order": "ferromagnetic", "kind_of_order_is_decided_in_this_method": false}, "notes_on_the_results": {"notes": ["Part of U 6d lies far down, among the s bands, which pull its lower mark down to −14.6 eV, and can pull its centre too, which comes out at −5.13 eV, so neither is given as a value.", "The remaining notes are on the crystal's structure and ground state.", "The magnetic order is undecided, since the lowest states are too close to rank with confidence.", "The electrons with a U may settle in several states, and this is the lowest that a search found in this cell."]}, "run_times": {"this_property": ["r²SCAN+U single point with density of states (14 atoms, 4×4×4 k-mesh, 9×9×9 k-mesh for the density of states, spin-polarised): 2.5 min on 16 vCPUs (Intel Xeon)."]}}